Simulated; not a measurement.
{"formula": "Hf2PdGa2", "space_group": "P4/mbm", "property": "plasma frequency and Fermi velocity", "method": {"name": "r²SCAN", "program": "The DFT code and BoltzTraP2 26.3.1", "known_error": "In our tests on 28 metals, its plasma frequencies missed the measured ones by 13% in the median and were mostly too high, most of all in the magnets Fe and FeSn, at 1.7 and 2.6 times the measured."}, "notes": ["BoltzTraP2 interpolated the bands from 740 irreducible k-points. The sums over the Fermi surface are at 300 K, without spin–orbit coupling. The plasma frequency is Drude's, unscreened. All electrons are taken to have one mean free path λ, which isn't calculated. Correlations that make electrons heavier are left out."], "values": {"plasma_frequency_eV": 2.75, "rms_fermi_velocity_1e5_m_per_s": 3.84, "resistivity_times_mean_free_path_1e-16_ohm_m2": 26.4, "lowest_plasma_frequency_eV": 2.35, "highest_plasma_frequency_eV": 3.42, "resistivity_times_mean_free_path_along_best_axis_1e-16_ohm_m2": 18.1, "resistivity_times_mean_free_path_along_worst_axis_1e-16_ohm_m2": 34.3}, "structure": {"cell": {"a": 6.498, "c": 4.138}, "sites": [["Hf", "4g", 0.1698, 0.6698, 0], ["Pd", "2b", 0, 0, 0.5], ["Ga", "4h", 0.3639, 0.8639, 0.5]], "relaxed_in": "r²SCAN", "starting_structure": "a calculated one from the Alexandria database"}, "ground_state": {"method": "r²SCAN", "program": "dft", "energy_above_hull_meV_per_atom": 3, "magnetic_order": "none"}, "notes_on_the_results": {"notes": ["The plasma frequency is 2.35 eV in the ab plane and 3.42 along c, with a root mean square of 2.75. On their own k-mesh, these sums have 0.34 states per eV and atom at the Fermi level.", "The resistivity times λ is 34.3 × 10⁻¹⁶ Ω m² in the ab plane and 18.1 along c, with a harmonic mean of 26.4."]}, "run_times": {"this_property": ["r²SCAN single point with band energies (10 atoms, 250 k-points, bands at 54 k-points): 17 s on 4 vCPUs (AMD EPYC).", "r²SCAN single point with band energies, 6 runs (10 atoms, 250 k-points): from 10 s (bands at 120 k-points) to 22 s (bands at 740 k-points) on 16 vCPUs (AMD EPYC), summing to 94 s.", "BoltzTraP2, band interpolation and Boltzmann transport, 4 runs (10 atoms, 6 bands): from 5 s (54 irreducible k-points) to 8 s (740 irreducible k-points) on 4 vCPUs (AMD EPYC), summing to 24 s.", "Together these used 28 vCPU-minutes."]}}